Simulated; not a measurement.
{"stack_from_the_bottom_up": "RuAl(110) | about 15 O atoms per nm² | RuAl(110)", "subject": "The electrical resistance and the adhesion of a join that holds foreign atoms, such as an etch, a precursor or the air leaves, as at the floor of a via in a chip's wiring.", "series": ["Conductors on both sides of about 15 O atoms per nm² (what changes is the conductor)", "RuAl(110) | about 15 O atoms per nm² | another conductor (what changes is that conductor, and with it the match of the lattices)", "O between two crystals of RuAl(110) (what changes is its amount)"], "method": {"structure": "Plane-wave PAW r²SCAN in our DFT code, at 0 K, with a smooth cutoff centred on 540 eV and no spin–orbit coupling. The slab has 119 atoms and 63 Å², with vacuum beyond it and a dipole correction. Its crystals share one plane lattice, at which each bulk was relaxed along the normal. Each lead's outer planes keep that bulk's spacing, and the upper ones move as one block. The rest was relaxed with 12 k-points in the plane and 0.2 eV of Gaussian smearing, with spin. The candidate forms were ranked without spin, and only the lowest few were tried with it.", "search": "The learned potentials PET-MAD-XS and PET-MAD proposed forms, in 2,700 relaxations and short anneals. Those varied each crystal's translation and twin, the foreign atoms' places, those of a compound's unlike atoms, and the number of each lead's atoms at its face (by whole formula units), which come from or go to its bulk. The first, independent searches ended 0.00, 0.47, 0.61 and 0.63 J/m² over PET-MAD's lowest, and others went on from their forms, so a lower one may well exist. r²SCAN relaxed 11 forms, and the lowest that kept both leads' crystals whole is given. The faces, their orientation and the repeat were chosen, and the foreign atoms were kept at the join and from forming a gas's molecules, so their loss wasn't tried.", "resistance": "Landauer transmission at zero bias between two semi-infinite perfect crystals, from plane-wave PAW DFT in our DFT code, in r²SCAN, PBEsol and LDA, all on one structure. The junction's potential comes from a slab of 219 atoms, with about 15 Å or more of each crystal, k-points that span 38 Å or more, a Gaussian smearing of 0.1 eV and no search for lower electronic states. Each crystal's potential comes from a bulk run of its own. The plane waves fade out smoothly around 540 eV in r²SCAN, 510 eV in PBEsol and 540 eV in LDA. The conductance per area, G, is averaged over the electrons' energies at 300 K, with the atoms at rest, and is summed over 86 inequivalent k-points in r²SCAN, on a fixed mesh of 14×12. With G₁ and G₂ the perfect crystals' ballistic conductances, the specific resistance is 1/G − (1/G₁ + 1/G₂)/2, a formula that takes the arriving electrons' directions to be randomised. G is both spins' sum, as if they mixed freely in the crystals. 1 fΩ m² is 10⁻¹⁵ Ω m².", "adhesion": "The work of separation is the least that was found for a cut at the join, with the foreign atoms free to take any place on either face, so a fast crack may need more. The leads' atoms only relax after each such move, though that can rebuild a face. None comes from or goes to the bulk on parting, so the faces keep any vacancies of the join. The potentials relaxed 749 partings, and r²SCAN their best 4. Those came from two independent searches, whose works agreed within 0.01 J/m². They tried other places for the foreign atoms only in cuts that ran among them or within about a plane of the nearest, though then from any depth, and only relaxed the other cuts. Each half keeps the stack's plane lattice, and was shaken and relaxed by r²SCAN, with no other search for reconstructions. The energies are single points with 26 k-points and 0.15 eV of smearing, extrapolated to none, each with a search for lower electronic states, which tries other magnetic orders in r²SCAN only. PBEsol and RPBE use r²SCAN's structures, scaled evenly to their own mean volume of the two leads."}, "checks_and_errors": {"resistance": "This method missed its lab check. On sharp joins of 27 pairs of elemental metals, the main method differed from the resistances measured in cold, mostly sputtered multilayers by a factor of 1.8 on average, with 16 too high, and several off by over threefold. A magnet counted by a quarter of the sum of its two spins' resistances. Without the 4 pairs that mix most in those samples the mean factor was 1.6. Where two pairs' measurements differ by over 75%, it ordered them rightly 83% of the time. Through a layer of h-BN it was many orders of magnitude under the one measurement, whose transferred sheet may not have been in clean contact. We found no usable measurement for a conducting liner, a residue or a compound's join. As a second code, SIESTA with TBtrans repeated 88 of our smaller junctions in PBEsol, on the same structures and by the same formula. Of those, 53 had a liner or residue, and 81 were drawn at random. It gave no result on 2 more. It hadn't finished 2 more. Our DFT code's whole resistance differed from SIESTA's by a median 1.9%, and by at most 17%.", "adhesion": "Works of adhesion missed our lab check, on 12 similar pairs, nearly all with Cu. Clean cells at 0 K differed from the measurements, most of which were made hot, by 99% of their size on average (10 too high).", "our_tests_of_these_stacks": "In 12 stacks, longer leads with refined k-points moved the resistance by under 4%, but by 9% through graphene. In eight, denser k-points moved the work by under 1%. The structure is far less sure. Nearly tied forms have differed twofold in resistance. In ten such joins a repeat of 1.6 to 2 times the area, with nearly the same amount, changed the resistance by a median 11% and by up to 33%. It changed the work by a median 11% and by up to 43%, except that the weakest join's doubled. Those changes include any misses of the searches. In 12 drawn at random, a search of twice the effort from another seed ended over 0.01 J/m² lower twice and higher twice, by up to 0.09 J/m² (about 4% of a typical work). ", "limits": "A join with foreign atoms is in the lowest form that was found with the conductors' faces free to rearrange, and not as a process would leave it. Leads of one conductor are aligned or twinned, so their clean join has no ordinary grain boundary and little or no resistance, whereas two conductors' has its own. The repeat is too small for wide islands. Semilocal functionals can make an oxide or a halide conduct too well."}, "layers_in_r²SCAN": {"lower RuAl": {"crystal": "CsCl type", "surface_cells": 5, "principal_strains_in_the_plane_percent": [0.0, 0.0], "strain_along_the_normal_percent": 0.0}, "O": {"atoms": {"O": 9}, "atoms_per_nm2": 14.3, "range_of_their_heights_A": 0.31}, "upper RuAl": {"crystal": "CsCl type", "surface_cells": 5, "principal_strains_in_the_plane_percent": [0.0, 0.0], "strain_along_the_normal_percent": 0.0, "least_angle_between_its_closest_rows_and_those_of_the_crystal_below_deg": 0}, "the_conductor's_atoms_at_the_join_beyond_two_perfect_faces": 10}, "resistance": {"by_method": {"r²SCAN": {"specific_resistance_fOhm_m2": 7.3, "conductance_per_fOhm_m2": 0.1244, "perfect_crystal's_ballistic_conductance_per_fOhm_m2": 1.36, "percent_of_channels_reflected": 90.8, "specific_resistance_by_spin_fOhm_m2": {"up": 13.2, "down": 16.3}, "change_in_the_resistance_on_every_other_k_point_percent": -0.5}, "PBEsol": {"specific_resistance_fOhm_m2": 5.99, "conductance_per_fOhm_m2": 0.1488, "perfect_crystal's_ballistic_conductance_per_fOhm_m2": 1.36, "percent_of_channels_reflected": 89.1, "specific_resistance_by_spin_fOhm_m2": {"up": 12.0, "down": 12.0}, "change_in_the_resistance_on_every_other_k_point_percent": -0.5}, "LDA": {"specific_resistance_fOhm_m2": 6.06, "conductance_per_fOhm_m2": 0.1473, "perfect_crystal's_ballistic_conductance_per_fOhm_m2": 1.37, "percent_of_channels_reflected": 89.2, "specific_resistance_by_spin_fOhm_m2": {"up": 12.1, "down": 12.1}, "change_in_the_resistance_on_every_other_k_point_percent": -0.1}}, "range_across_methods_as_percent_of_their_mean": 20.3, "what_it_adds_to_a_via_of_10_by_10_nm_in_r²SCAN_ohm": 73.0, "spin": "r²SCAN's resistance is with spin, and with moments of up to 0.7 μB at or near the join. Without spin the same structure has 7.28 fΩ m² (within 1%). PBEsol and LDA lost those moments, which may be an artefact of r²SCAN, so the value without spin is the one to compare across methods.", "r²SCAN_without_spin": {"specific_resistance_fOhm_m2": 7.28, "conductance_per_fOhm_m2": 0.1247, "perfect_crystal's_ballistic_conductance_per_fOhm_m2": 1.36, "percent_of_channels_reflected": 90.8, "change_in_the_resistance_on_every_other_k_point_percent": -0.6}}, "adhesion": {"the weakest cut": {"work_of_separation_J_m2": {"r²SCAN": 1.73, "PBEsol": 1.79, "RPBE": 1.18}, "O_atoms_on_each_half": {"lower": 9, "upper": 0}, "outer_layers_of_each_relaxed_half_ending_at_its_face": {"lower": "8 Ru + 2 Al / 9 Al + 9 O (over 1.0 Å)", "upper": "5 Al + 5 Ru / 7 Ru + 3 Al / 1 Al"}, "work_functions_of_the_parted_faces_in_r²SCAN_eV": {"lower half": 5.48, "upper half": 4.52}}}, "other_low_forms": [{"r²SCAN_energy_over_the_given_form_J_m2": 0.009, "r²SCAN_specific_resistance_fOhm_m2": 6.85}], "with_copper_for_comparison": {"Cu(111) | about 15 O atoms per nm² | Cu(111)": {"specific_resistance_fOhm_m2": {"r²SCAN": 2.24, "PBEsol": 2.09, "LAK": 2.35}, "work_of_separation_J_m2": {"r²SCAN": 0.81, "PBEsol": 0.86}, "notes": ["On parting, 12 Cu of the leads moved by over 1 Å (up to 3.9), and the work includes whatever that rebuilding gains."]}}, "bonds_and_charges_in_r²SCAN": {"O": {"its_atoms": {"O": {"atoms": 9, "mean_bader_charge_e": -1.75, "mean_hirshfeld_moment_muB": 0.0}}, "their_neighbours": {"O-O": {"shortest_A": 2.43}, "O-Al": {"shortest_A": 1.79, "within_2.24_A": {"for_each_atom": 3.4, "mean_A": 1.89}}, "O-Ru": {"shortest_A": 2.99}}, "the_leads'_atoms_that_it_touches_beyond_that_range": {"Al": {"atoms": 10, "mean_bader_charge_e": 2.31, "mean_hirshfeld_moment_muB": 0.0}}}, "the leads' deeper relaxed planes": {"lower RuAl": {"Al": {"atoms": 10, "mean_bader_charge_e": 2.12, "mean_hirshfeld_moment_muB": 0.0}, "Ru": {"atoms": 10, "mean_bader_charge_e": -1.9, "mean_hirshfeld_moment_muB": -0.01}}, "upper RuAl": {"Ru": {"atoms": 10, "mean_bader_charge_e": -1.97, "mean_hirshfeld_moment_muB": -0.01}, "Al": {"atoms": 10, "mean_bader_charge_e": 2.12, "mean_hirshfeld_moment_muB": 0.0}}}, "net_bader_charge_e_per_nm2": {"O": -25.1}}, "notes": ["From the bottom up, the repeat's layers of atoms around the O are 8 Ru + 2 Al / 5 Al / 9 O / 5 Al / 7 Ru + 3 Al, with 2.2, 0.9, 1.0 and 2.1 Å between their mean heights. The plane there that the fewest bonds between the leads' atoms cross has 11% as many as in the lower crystal, counting a bond as fading from 2.66 to 2.97 Å.", "On parting, 6 Al of the leads moved by over 1 Å (up to 2.3), and the work includes whatever that rebuilding gains.", "In PBEsol and LDA: some or all of the moments that the run started with faded.", "The largest moment between the leads is 0.7 μB in r²SCAN, 0.0 μB in PBEsol and 0.0 μB in LDA.", "r²SCAN found moments of up to 0.7 μB in the stack, 0.4 μB in the lower half and 0.6 μB in the upper half, counting the slab's far faces. The other methods' single points lost them, so those moments may be an artefact of r²SCAN."], "structure": {"about": "The relaxed slab. Its first 20 atoms and its next 20 are perfect crystal, which the lower and the upper lead continue.", "cell_A": [[7.3069, 0.0, 0.0], [2.4356, 8.6113, 0.0], [0.0, 0.0, 37.0]], "atoms_A": [["Al", 7.307, 2.583, 8.609], ["Al", 2.436, 6.028, 8.609], ["Al", 2.436, 0.861, 8.609], ["Al", 4.871, 4.306, 8.609], ["Al", 7.307, 7.75, 8.609], ["Ru", 4.871, 1.722, 8.609], ["Ru", 7.307, 5.167, 8.609], ["Ru", 0.0, 0.0, 8.609], ["Ru", 2.436, 3.445, 8.609], ["Ru", 4.871, 6.889, 8.609], ["Al", 6.089, 0.861, 6.5], ["Al", 1.218, 4.306, 6.5], ["Al", 3.653, 7.75, 6.5], ["Al", 3.653, 2.583, 6.5], ["Al", 6.089, 6.028, 6.5], ["Ru", 3.653, 0.0, 6.5], ["Ru", 6.089, 3.445, 6.5], ["Ru", 8.525, 6.889, 6.5], ["Ru", 1.218, 1.722, 6.5], ["Ru", 3.653, 5.167, 6.5], ["Ru", 4.913, 4.32, 27.46], ["Ru", 7.348, 7.765, 27.46], ["Ru", 7.348, 2.598, 27.46], ["Ru", 2.477, 6.043, 27.46], ["Ru", 2.477, 0.876, 27.46], ["Al", 7.348, 5.182, 27.46], ["Al", 0.041, 0.015, 27.46], ["Al", 2.477, 3.459, 27.46], ["Al", 4.913, 6.904, 27.46], ["Al", 4.913, 1.737, 27.46], ["Ru", 6.13, 6.043, 29.57], ["Ru", 6.13, 0.876, 29.57], ["Ru", 1.259, 4.32, 29.57], ["Ru", 3.695, 7.765, 29.57], ["Ru", 3.695, 2.598, 29.57], ["Al", 8.566, 6.904, 29.57], ["Al", 1.259, 1.737, 29.57], ["Al", 3.695, 5.182, 29.57], ["Al", 3.695, 0.015, 29.57], ["Al", 6.13, 3.459, 29.57], ["Al", 2.812, 6.455, 16.989], ["Al", 4.814, 6.481, 18.987], ["Al", 6.036, 5.978, 14.968], ["Al", 3.852, -0.001, 21.112], ["Al", 1.288, 4.362, 14.976], ["Ru", 8.45, 6.896, 14.966], ["Ru", 1.212, 1.845, 14.952], ["Ru", 3.662, 5.167, 14.915], ["Ru", 3.574, 7.881, 14.92], ["Ru", 6.2, 3.432, 14.976], ["Al", 2.416, 6.011, 12.826], ["Al", 2.426, 0.869, 12.824], ["Al", 4.899, 4.324, 12.832], ["Al", 7.282, 7.707, 12.798], ["Al", 7.338, 2.627, 12.795], ["Ru", 7.309, 5.168, 12.835], ["Ru", 7.268, 0.024, 12.836], ["Ru", 2.478, 3.419, 12.857], ["Ru", 4.83, 6.92, 12.86], ["Ru", 4.912, 1.704, 12.828], ["Al", 8.514, 4.314, 10.693], ["Al", 3.679, 7.734, 10.682], ["Al", 3.626, 2.601, 10.678], ["Al", 6.102, 6.023, 10.694], ["Al", 6.09, 0.86, 10.639], ["Ru", 6.071, 3.426, 10.736], ["Ru", 8.543, 6.908, 10.736], ["Ru", 1.211, 1.709, 10.738], ["Ru", 3.655, 5.167, 10.745], ["Ru", 3.66, 0.015, 10.743], ["Ru", 3.859, 7.847, 21.083], ["Ru", 3.658, 2.616, 21.12], ["Ru", 6.168, 6.069, 21.187], ["Ru", 6.194, 0.911, 21.011], ["Ru", 8.505, 4.319, 21.203], ["Al", 7.225, 7.561, 17.121], ["Al", 6.018, 3.536, 21.099], ["Al", 4.73, 1.772, 18.949], ["Al", 1.268, 1.777, 21.174], ["Al", 2.471, 0.945, 17.232], ["Ru", 2.518, 0.848, 23.24], ["Ru", 4.846, 4.347, 23.22], ["Ru", 7.431, 7.755, 23.222], ["Ru", 7.302, 2.621, 23.239], ["Ru", 2.457, 6.02, 23.257], ["Al", 4.918, 1.741, 23.224], ["Al", 7.301, 5.171, 23.29], ["Al", 0.085, 0.06, 23.213], ["Al", 2.442, 3.408, 23.266], ["Al", 4.953, 6.917, 23.27], ["Ru", 3.705, 2.596, 25.343], ["Ru", 6.127, 6.045, 25.35], ["Ru", 6.124, 0.869, 25.335], ["Ru", 1.271, 4.338, 25.339], ["Ru", 3.67, 7.739, 25.317], ["Al", 6.139, 3.453, 25.38], ["Al", 8.536, 6.92, 25.402], ["Al", 1.258, 1.735, 25.355], ["Al", 3.72, 5.158, 25.401], ["Al", 3.682, 0.018, 25.381], ["O", 3.277, 2.635, 17.871], ["O", 6.333, 6.235, 18.041], ["Al", 2.595, 3.845, 19.054], ["Ru", 6.08, 0.865, 14.913], ["O", 4.073, 0.342, 18.0], ["O", 0.825, 1.432, 17.973], ["Ru", 8.779, 6.913, 21.148], ["O", 8.769, 7.122, 18.153], ["O", 8.342, 4.246, 18.177], ["O", 3.958, 7.693, 17.882], ["Ru", 3.743, 2.46, 14.903], ["Al", 4.506, 3.832, 16.982], ["Ru", 3.586, 5.305, 21.149], ["Al", 2.647, 8.589, 18.955], ["Al", 7.691, 5.682, 19.087], ["O", 3.702, 5.152, 18.123], ["O", 5.756, 2.996, 18.039], ["Al", 7.391, 2.939, 17.306], ["Ru", 6.063, 8.516, 14.933]]}, "run_times": ["r²SCAN relaxation of a bulk crystal, in our DFT code (2 atoms): 9 s on 16 vCPUs (AMD EPYC).", "r²SCAN relaxation of the bulk crystals on their common plane lattice, in our DFT code (2 atoms): 12 s on 16 vCPUs (AMD EPYC).", "search for the stack's forms with the learned potentials PET-MAD-XS and PET-MAD, 7 runs (113 to 121 atoms): 1,306 to 6,170 s each on 16 vCPUs (AMD EPYC, Intel Xeon).", "r²SCAN relaxation of the stack, in our DFT code, 13 runs (117 to 121 atoms): 19 to 36 s each on one H200.", "r²SCAN single point of a strained bulk crystal, in our DFT code (2 atoms): 23 s on 16 vCPUs (AMD EPYC).", "r²SCAN single point, in our DFT code, 7 runs (51 to 119 atoms): 61 to 153 s each on one H200.", "search for the weakest cut with the learned potentials PET-MAD-XS and PET-MAD, 2 runs (119 atoms): 269 to 404 s each on 16 vCPUs (AMD EPYC, Intel Xeon).", "r²SCAN relaxation of one of the parted halves, in our DFT code, 9 runs (51 to 68 atoms): 9 to 16 s each on one H200.", "PBEsol relaxation of a bulk crystal, in our DFT code (2 atoms): 9 s on 16 vCPUs (AMD EPYC).", "PBEsol single point, in our DFT code, 3 runs (51 to 119 atoms): 16 to 20 s each on one H200.", "RPBE relaxation of a bulk crystal, in our DFT code (2 atoms): 14 s on 16 vCPUs (AMD EPYC).", "RPBE single point, in our DFT code, 3 runs (51 to 119 atoms): 14 to 24 s each on one H200.", "r²SCAN transmission in our DFT code, 2 runs (219 atoms): 206 to 223 s each on one H200.", "PBEsol transmission in our DFT code (219 atoms): 146 s on one H200.", "LDA transmission in our DFT code (219 atoms): 167 s on one H200.", "r²SCAN transmission in our DFT code (219 atoms): 80 s on one H100."]}